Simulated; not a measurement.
{"formula": "TaPd3", "space_group": "I4/mmm", "property": "relaxed structure and ground state", "method": {"name": "r²SCAN0", "program": "dft", "in_general": "The crystal is relaxed with density functional theory in a plane-wave PAW code, using r²SCAN0, a hybrid of r²SCAN with a quarter of exact exchange, with spin. DFT starts from a learned potential's guess (PET-MAD or PET-OMat) where that lies near the starting structure, and from the starting structure too where the guess goes far. A few collinear magnetic orders are tried wherever a moment survives, and the relaxation keeps the starting symmetry unless such an order lowers it. All this is at 0 K, for perfectly ordered crystals, without zero-point energy, spin–orbit coupling, a Hubbard U or long-range dispersion forces. Here r²SCAN relaxes each crystal first and searches its magnetic orders. r²SCAN0 then relaxes it again on a coarser k-mesh, and its energy is corrected to the usual mesh by the change that r²SCAN shows between the two. In HSE06, where we tested it, that leaves an error of about 2 meV per atom in an insulator, and up to 20 in a metal. Where both functionals give a crystal no moments and a gap of over 0.15 eV, and r²SCAN shows that the coarser mesh displaces its structure, that is corrected in the same way."}, "notes": ["r²SCAN0 began from r²SCAN's result, and ran on a coarser k-mesh. Its energy is corrected to the usual mesh by the change that r²SCAN shows between the two, which in a metal leaves it uncertain by 5 to 20 meV per atom."], "structure": {"cell": {"a": 3.872, "c": 7.96}, "sites": [["Ta", "2a", 0, 0, 0], ["Pd", "2b", 0, 0, 0.5], ["Pd", "4d", 0, 0.5, 0.25]], "relaxed_in": "r²SCAN0", "starting_structure": "a measured one from the Crystallography Open Database", "before_relaxation": {"space_group": "I4/mmm", "cell": {"a": 3.88, "c": 7.978}, "sites": [["Ta", "2a", 0, 0, 0], ["Pd", "2b", 0, 0, 0.5], ["Pd", "4d", 0, 0.5, 0.25]]}}, "values": {"volume_Å3_per_atom": 14.92, "density_g_per_cm3": 13.92, "formation_energy_eV_per_atom": -0.598, "band_gap_eV": 0.0, "magnetic_order": "none"}, "measured": ["Measured at an unlisted temperature: a = 3.880 Å and c = 7.978 Å (Transactions of the Metallurgical Society of AIME 227, 1028, 1963; COD 1523443). The relaxed volume is 0.6% smaller."], "notes_on_the_results": {"notes": ["Relaxed TaPd₃: space group I4/mmm, 4 atoms in the primitive cell, 14.92 Å³ per atom, 13.92 g/cm³", "Neighbours: Ta has 12 Pd (4 at 2.74 and 8 at 2.78 Å) [cuboctahedron]. Pd1 has 4 Ta at 2.74 Å and 8 Pd at 2.78 Å [cuboctahedron]. Pd2 has 8 Pd (4 at 2.74 and 4 at 2.78 Å) and 4 Ta at 2.78 Å [cuboctahedron]. The shortest Ta–Ta distance is 3.87 Å.", "Formation energy: −0.598 eV per atom, from bcc Ta (space group Im-3m) and fcc Pd (space group Fm-3m, ferromagnetic in the lowest state that our search found in r²SCAN0, unlike the real metal).", "Magnetism: no moments. No lower state with moments came from a search in r²SCAN, or from a start with high spins in r²SCAN0.", "r²SCAN had relaxed the crystal to 15.18 Å³ per atom.", "Band gap (r²SCAN0): none, so it is a metal."]}, "run_times": {"this_calculation": ["r²SCAN single point, 10 runs: from 3 s (4 atoms, 600 k-points, light settings) to 12 s (8 atoms, 300 k-points, spin-polarised, light settings) on 4 vCPUs, summing to 68 s.", "r²SCAN relaxation (4 atoms, 600 k-points, 3 steps): 6 s on 4 vCPUs (Intel Xeon 6975P-C).", "r²SCAN relaxation (4 atoms, 3,456 k-points, 4 steps): 12 s on 16 vCPUs (AMD EPYC).", "r²SCAN0 single point, 3 runs (4 atoms, 432 k-points): from 57 s to 2.5 min (spin-polarised) on 16 vCPUs, summing to 5.4 min.", "r²SCAN0 relaxation (4 atoms, 432 k-points, 5 steps): 3.6 min on 16 vCPUs (AMD EPYC).", "Together these used 2.5 vCPU-hours."]}}